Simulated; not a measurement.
{"formula": "Rb2CaEuBi2", "space_group": "P-4m2", "property": "altermagnetism and spin splitting", "method": {"name": "r²SCAN+rVV10", "program": "dft", "known_error": "Its classing of a given order agreed with a second analysis for all 137 antiferromagnets in our tests, so it is as sure as the calculated order and structure."}, "notes": ["In the calculated order, spins are opposed in all of the Eu–Eu pairs at 5.50 Å and in none at 7.77 Å. The real crystal's pattern can be another.", "The values leave out spin–orbit coupling.", "The remaining notes are on the crystal's structure and ground state.", "r²SCAN can make the volume of a compound of divalent Eu 5% too small.", "r²SCAN puts europium's filled 4f states too high, so the real gap may be much wider than r²SCAN's.", "The ground state's two gaps alone don't show whether spin–orbit coupling has inverted the bands.", "With spin–orbit coupling a gap in r²SCAN+rVV10 is usually too narrow, unless the bands are inverted, so it needn't be nearer the real one than the gap without.", "r²SCAN+rVV10 can choose the wrong magnetic order, or give one to a crystal that really has none."], "values": {"is_altermagnet": false, "largest_spin_moment_within_a_sphere_μB": 6.94}, "structure": {"cell": {"a": 5.496, "c": 8.646}, "sites": [["Rb", "2g", 0, 0.5, 0.3653], ["Ca", "1a", 0, 0, 0], ["Eu", "1b", 0.5, 0.5, 0], ["Bi", "2g", 0, 0.5, 0.796]], "relaxed_in": "r²SCAN+rVV10", "starting_structure": "a calculated one from the Open Quantum Materials Database"}, "ground_state": {"method": "r²SCAN+rVV10", "program": "dft", "energy_above_hull_meV_per_atom": 9, "magnetic_order": "antiferromagnetic"}, "notes_on_the_results": {"notes": ["It isn't an altermagnet, since a translation takes one spin's atoms to the other's, which makes the two spins' bands the same at every k-point. None of the orders that were searched is one."]}}